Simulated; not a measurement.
{"formula": "Zr5GaSn3", "space_group": "P6_3/mcm", "property": "electric field gradients and quadrupole couplings", "method": {"name": "r²SCAN", "program": "dft", "known_error": "In our tests on 74 crystals, 83 quadrupole couplings of various elements lay typically 10% from the measured ones, and within 25% four times in five, though small ones can be far off."}, "notes": ["The gradients are for atoms at rest. Vzz is the tensor's principal value of largest size. A coupling is the size of eQVzz/h, for the isotope's tabulated quadrupole moment Q (Stone, IAEA, INDC(NDS)-0833, 2021). A site's number counts its element's sites in the structure's order.", "Spin–orbit coupling is left out, which can move the gradients at and beside Sn. In our tests it moved some heavy elements' by next to nothing, and Bi's in Bi₂Se₃ by over half."], "caution": "Some of these results are doubtful; see the notes after them.", "structure": {"cell": {"a": 8.697, "c": 5.892}, "sites": [["Zr", "4d", "1/3", "2/3", 0], ["Zr", "6g", 0.2647, 0, 0.25], ["Ga", "2b", 0, 0, 0], ["Sn", "6g", 0.6111, 0, 0.25]], "relaxed_in": "r²SCAN", "starting_structure": "a measured one from the Crystallography Open Database"}, "values": {"sites": {"Zr1": {"Vzz_1e21_V_per_m2": null}, "Zr2": {"Vzz_1e21_V_per_m2": -0.79, "asymmetry": 0.71, "isotope": "91Zr", "quadrupole_coupling_size_MHz": 3.36, "highest_NQR_line_MHz": 0.931}, "Ga": {"Vzz_1e21_V_per_m2": 4.2, "asymmetry": 0.0, "Vzz_axis": "along c (towards a neighbouring Ga)", "isotope": "69Ga", "quadrupole_coupling_size_MHz": 17.4, "highest_NQR_line_MHz": 8.69}, "Sn": {"Vzz_1e21_V_per_m2": -8.99, "asymmetry": 0.77}}}, "ground_state": {"method": "r²SCAN", "program": "dft", "energy_above_hull_meV_per_atom": 0, "magnetic_order": "none"}, "notes_on_the_results": {"notes": ["In 10²¹ V/m², Vzz comes out as −0.79 (asymmetry 0.00) at Zr1. That isn't given as a value, since it changes much with the k-points.", "By Löwdin's projections, Ga's p orbital along the axis of Vzz holds 0.73 electrons, and the two across it 0.83 each on average. These counts move charge from anions to cations, so they compare only between sites with like neighbours, and to about 0.03 electron. In our tests an imbalance of under 0.2 electron followed the gradient poorly.", "At Zr2 and Sn, a coarser mesh of k-points may change the gradient by up to a quarter, or by 0.04 × 10²¹ V/m² where it is small."]}, "run_times": {"this_property": ["r²SCAN single point with electric field gradients, 2 runs (18 atoms): 14 s (704 k-points) and 14 s (324 k-points) on 16 vCPUs (AMD EPYC).", "r²SCAN single point (18 atoms, 324 k-points): 18 s on 16 vCPUs (AMD EPYC).", "Together these used 12 vCPU-minutes."]}}